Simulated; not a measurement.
{"formula": "GdGa3(BO3)4", "space_group": "R32", "property": "relaxed structure and formation energy", "method": {"name": "r²SCAN", "program": "dft", "known_error": "On oxides and halides in our tests, it missed measured formation enthalpies by 0.07 eV per atom and volumes by 1% on average. Its competing phases and elements may have used any of our builds. Put on one zero, their energies agreed within 0.13 meV per atom in nine of ten, but about one magnetic run in fifty ended in another state."}, "notes": ["A learned potential took the relaxation's first steps, and DFT finished it. No distortion of lower symmetry was looked for, except any that an order of spins or orbitals brings, so the crystal may be unstable against one.", "The hull is built from a list of measured and predicted phases of these elements, in the same method. Most of those were relaxed by a learned potential and then loosely by DFT, which in a few left the potential's cell as it was.", "A label such as B1 counts that element's sites, in the structure's order.", "Our list of phases has no other structure of this formula, so none was compared.", "The relaxed crystal is itself among the listed phases, one from the Materials Project.", "The gap in r²SCAN is typically 20 to 30% too narrow, by our tests.", "r²SCAN can choose the wrong magnetic order, or give one to a crystal that really has none."], "caution": "Some of these results are doubtful; see the notes after them.", "values": {"formation_energy_eV_per_atom": -2.585, "energy_above_hull_meV_per_atom": 0, "cohesive_energy_eV_per_atom": 6.15, "band_gap_eV": 4.29, "gap_is_direct": false, "least_direct_gap_eV": 4.33, "density_g_per_cm3": 5.17, "volume_Å3_per_atom": 9.66, "magnetic_order": "ferromagnetic", "kind_of_order_is_decided_in_this_method": false, "net_moment_μB_per_formula_unit": 7.0, "dimensions_of_bonding": 3, "is_polar": false, "nearest_neighbours_Å": {"B–O": 1.37, "Ga–O": 1.93, "Gd–O": 2.35}, "neighbours": {"Gd": "6 O at 2.35 Å [distorted GdO₆ trigonal prism; 6 more O at 3.13 Å]", "Ga": "6 O (2 at 1.93, 2 at 1.99 and 2 at 2.01 Å) [GaO₆ octahedron, angles 77 to 100°]", "B1 and B2": "3 O at 1.37 to 1.38 Å", "O1 and O2": "1 B at 1.38 Å and 2 Ga at 1.99 to 2.01 Å", "O3": "1 B at 1.37 Å, 1 Ga at 1.93 Å (B–O–Ga 132°) and 1 Gd at 2.35 Å"}, "shortest_distances_of_other_pairs_Å": {"Ga–Ga": 3.12, "Gd–Ga": 3.73}, "lowest_mixture_of_other_formulas": [{"formula": "GaBO3", "space_group": "R-3c", "share_of_atoms": 0.75, "formation_energy_eV_per_atom": -2.343, "structure_is_from": "the Materials Project"}, {"formula": "GdBO3", "space_group": "C2/c", "share_of_atoms": 0.25, "formation_energy_eV_per_atom": -3.31, "structure_is_from": "the Materials Project"}], "energy_above_that_mixture_meV_per_atom": 0}, "structure": {"cell": {"a": 9.471, "c": 7.46}, "sites": [["Gd", "3a", 0, 0, 0], ["Ga", "9d", 0.5516, 0, 0], ["B", "3b", 0, 0, 0.5], ["B", "9e", 0.4458, 0, 0.5], ["O", "9e", 0.5913, 0, 0.5], ["O", "9e", 0.8543, 0, 0.5], ["O", "18f", 0.0276, 0.2137, 0.185]], "relaxed_in": "r²SCAN", "before_relaxation": {"source": "a calculated one from the Materials Project", "space_group": "R32", "cell": {"a": 9.568, "c": 7.569}, "sites": [["Gd", "3a", 0, 0, 0], ["Ga", "9d", 0.5489, 0, 0], ["B", "3b", 0, 0, 0.5], ["B", "9e", 0.4487, 0, 0.5], ["O", "9e", 0.5936, 0, 0.5], ["O", "9e", 0.855, 0, 0.5], ["O", "18f", 0.0239, 0.2104, 0.1857]]}}, "notes_on_the_results": {"notes": ["The lowest orders that were compared lie within 1 meV per magnetic atom of each other, so in this method the crystal would order only below about 10 K, if at all, unless other pairs of spins couple more strongly.", "Through its 6 O, Gd shares corners with 6 Ga and 6 B. Through its 6 O, Ga shares edges with 2 Ga, and corners with 2 Gd and 6 B. Through its 3 O, B1 shares corners with 6 Ga. Through its 3 O, B2 shares corners with 2 Gd and 4 Ga.", "The formation energy is relative to ferromagnetic hcp Gd, α-Ga, α-rhombohedral B and O₂ molecules.", "The magnetic order is undecided, since the lowest states are too close to rank with confidence.", "The band gap runs from the top of the valence bands at the zone-boundary point k = (0, 1, 0.5) in the majority spin to the bottom of the conduction bands at a point near k = (0, 0, 0.75) in the other. The least direct gap within one spin lies at the zone-boundary point k = (0, 1, 0.5). Here k is in the reciprocal axes of the conventional cell."]}, "run_times": {"relaxation_and_ground_state": ["The learned potential PET-OMat, first guess at the structure, which DFT may not use (20 atoms): 28 s on 4 vCPUs (Intel Xeon).", "r²SCAN single point, 11 runs (spin-polarised): from 10 s (20 atoms, 54 k-points, light settings) to 5.3 min (80 atoms, 4×4×4 k-mesh) on 4 vCPUs, summing to 14 min.", "r²SCAN relaxation (20 atoms, 54 k-points, spin-polarised, 6 steps): 34 s on 4 vCPUs (Intel Xeon 6975P-C).", "r²SCAN single point with band energies, 3 runs (20 atoms, 256 k-points, spin-polarised): from 34 s (bands at 6 k-points) to 85 s (bands at 35 k-points) on 4 vCPUs, summing to 2.8 min.", "Together these used 70 vCPU-minutes."]}}